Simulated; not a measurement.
{"material": "amorphous Hf₀.₈Si₀.₂O₁.₄₅N₀.₃₆ on SiGe", "family": "amorphous insulators on silicon, germanium and other cubic channels", "design": {"channel": "SiGe", "host": "Hf", "guest": "Si", "share": 0.2, "nitrogen": 0.2}, "what": "one cell of amorphous Hf₀.₈Si₀.₂O₁.₄₅N₀.₃₆", "formula": "Hf28N12O52Si7", "method": "Quenched from the melt with the learned potential PET-MAD, which also gave the vibrations, and relaxed with its cell in r²SCAN (our DFT code). The gap with vibrations is from one snapshot, so its difference from the gap at rest is noisy. A gap is at Γ. It passes over one filled level for every 20 anions, and up to as many empty ones that are spread over fewer than ten atoms. The optical permittivity is from r²SCAN in VASP.", "check_against_measurements": {"summary": "This method failed its check, against internal photoemission from one group on 12 channels and photoemission from seven groups on silicon. Between channels, a change in the insulator's conduction edge over the channel's valence edge was 0.68 eV off (root mean square), where 0.5 was allowed and predicting no change gives 0.70. A change of insulator was 0.69 eV off for electrons, against 0.64, and 0.87 for holes, against 0.92. Without silica, both were about twice as far off as predicting no change. Against internal photoemission, the conduction edges of insulators other than silica lay 0.5 eV too low on silicon, on average, and 0.5 eV too high on germanium. Barriers for holes were 0.7 eV too high on average, and Al₂O₃'s and HfO₂'s on silicon 0.9 to 2.3 eV too high. Nine of the alloy channels weren't compared, SiGe among them. The channel's gap, which the barrier for electrons subtracts, is unchecked, as are the density, the permittivity and the bonds.", "properties": {}}, "caveats": ["By our own rule, a cell is partly crystallised if its cations' strongest Bragg peak is over half a perfect crystal's. Glassy ones have 0.15 to 0.4 of it, and some lie between.", "The hybrid's gaps of these glasses can miss those of real films by about 2 eV either way. Silica's is 9.9 eV against a measured 8.9 (Afanas'ev and Stesmans, 2000)."], "quench_ps": 14.1, "partly_crystallised": false, "density_g_cm3": 7.767, "optical_permittivity_zz": 4.148, "gap_ev": {"r2scan": 3.825, "hse06": 4.765, "dielectric_dependent_pbe0": 5.45, "dielectric_dependent_pbe0_with_vibrations": 5.296}, "cations": {"Hf": {"anions_around": 6.107, "median_bond_angstrom": 2.119}, "Si": {"anions_around": 4.0, "median_bond_angstrom": 1.654}}, "largest_force_left_ev_angstrom": 0.049, "structure_from_learned_potential": {"lattice_angstrom": [[10.989, 0.0, 0.0], [0.0, 10.989, 0.0], [0.0, 0.0, 10.989]], "sites_fractional": [["O", 0.054, 0.8701, 0.3806], ["Hf", 0.103, 0.0171, 0.8018], ["Hf", 0.6556, 0.8668, 0.1318], ["O", 0.0711, 0.5066, 0.7091], ["N", 0.2415, 0.8007, 0.5705], ["O", 0.6555, 0.2614, 0.8173], ["O", 0.2215, 0.3037, 0.6126], ["Hf", 0.4899, 0.1006, 0.1657], ["O", 0.4208, 0.0881, 0.812], ["O", 0.5941, 0.4844, 0.773], ["Hf", 0.2954, 0.7661, 0.7569], ["O", 0.1897, 0.8707, 0.1784], ["O", 0.1944, 0.6566, 0.8817], ["O", 0.4487, 0.7491, 0.4375], ["N", 0.4262, 0.4748, 0.1715], ["Hf", 0.1695, 0.2103, 0.4703], ["O", 0.6768, 0.9819, 0.7406], ["O", 0.093, 0.177, 0.064], ["Hf", 0.5677, 0.1714, 0.4672], ["O", 0.4423, 0.7218, 0.8683], ["O", 0.6743, 0.7363, 0.7201], ["Hf", 0.5912, 0.6066, 0.4017], ["O", 0.967, 0.6262, 0.3067], ["O", 0.8103, 0.1813, 0.0072], ["Si", 0.8907, 0.8689, 0.9236], ["O", 0.6244, 0.4851, 0.0068], ["O", 0.4337, 0.5199, 0.4601], ["N", 0.9828, 0.2238, 0.4353], ["Hf", 0.8362, 0.3586, 0.3759], ["Si", 0.0097, 0.5412, 0.5799], ["Hf", 0.2295, 0.4922, 0.7991], ["Si", 0.3055, 0.4608, 0.0811], ["O", 0.1518, 0.0839, 0.313], ["O", 0.7974, 0.8214, 0.2287], ["O", 0.6856, 0.4757, 0.3154], ["O", 0.7155, 0.7321, 0.4549], ["O", 0.4489, 0.8654, 0.6913], ["Hf", 0.8846, 0.7702, 0.3707], ["O", 0.7609, 0.931, 0.9672], ["O", 0.4844, 0.9207, 0.2163], ["O", 0.381, 0.362, 0.7874], ["Hf", 0.7405, 0.374, 0.678], ["Hf", 0.6994, 0.8718, 0.5879], ["O", 0.5745, 0.9839, 0.4991], ["O", 0.5482, 0.6939, 0.2212], ["Hf", 0.909, 0.1117, 0.5587], ["Hf", 0.0419, 0.2159, 0.2315], ["O", 0.1266, 0.5277, 0.4829], ["Hf", 0.3559, 0.2028, 0.6893], ["Si", 0.3757, 0.0146, 0.9332], ["O", 0.645, 0.4933, 0.5539], ["Hf", 0.5759, 0.8462, 0.8451], ["O", 0.1952, 0.1732, 0.8495], ["N", 0.6678, 0.0504, 0.1615], ["Hf", 0.7346, 0.6186, 0.8523], ["Si", 0.2213, 0.1957, 0.998], ["O", 0.5423, 0.2543, 0.0574], ["N", 0.6453, 0.7307, 0.9831], ["O", 0.3374, 0.0953, 0.5326], ["N", 0.505, 0.2761, 0.6016], ["Hf", 0.393, 0.9148, 0.5241], ["Hf", 0.0568, 0.8557, 0.5802], ["O", 0.5053, 0.9543, 0.9791], ["Si", 0.7817, 0.1482, 0.1491], ["N", 0.3331, 0.1053, 0.0491], ["Hf", 0.1787, 0.7909, 0.0104], ["O", 0.296, 0.9161, 0.3645], ["Hf", 0.532, 0.3618, 0.9093], ["Hf", 0.5719, 0.3679, 0.2034], ["O", 0.8724, 0.737, 0.8633], ["Hf", 0.4763, 0.4578, 0.6307], ["Hf", 0.1079, 0.5136, 0.2893], ["Hf", 0.3742, 0.7794, 0.2545], ["N", 0.8648, 0.925, 0.5314], ["O", 0.7404, 0.2368, 0.4903], ["N", 0.3272, 0.5824, 0.6787], ["O", 0.2442, 0.6518, 0.3184], ["Hf", 0.4964, 0.6285, 0.0384], ["O", 0.3417, 0.7255, 0.0849], ["N", 0.0805, 0.052, 0.6191], ["Hf", 0.7656, 0.1111, 0.8499], ["N", 0.502, 0.2239, 0.3062], ["N", 0.2593, 0.9164, 0.8944], ["O", 0.7495, 0.2761, 0.2244], ["O", 0.1772, 0.5231, 0.1205], ["Hf", 0.2878, 0.6332, 0.4951], ["O", 0.0096, 0.8601, 0.0091], ["O", 0.2581, 0.3368, 0.0119], ["O", 0.8291, 0.4775, 0.7849], ["O", 0.9665, 0.3882, 0.249], ["O", 0.9713, 0.6865, 0.5604], ["O", 0.8948, 0.4523, 0.5364], ["O", 0.0977, 0.8384, 0.7541], ["Si", 0.1622, 0.9377, 0.3051], ["O", 0.3699, 0.5113, 0.9513], ["O", 0.9049, 0.1031, 0.2165], ["O", 0.1801, 0.3274, 0.3281], ["O", 0.9245, 0.9934, 0.8356], ["O", 0.8491, 0.2022, 0.7079]]}, "structure_after_r2scan": {"lattice_angstrom": [[11.023, 0.112, -0.135], [0.112, 10.809, 0.25], [-0.135, 0.25, 11.123]], "sites_fractional": [["O", 0.0533, 0.8696, 0.3766], ["Hf", 0.1041, 0.0185, 0.7969], ["Hf", 0.6527, 0.8663, 0.1294], ["O", 0.0758, 0.5004, 0.7084], ["N", 0.2419, 0.8002, 0.5682], ["O", 0.6577, 0.2626, 0.8154], ["O", 0.2184, 0.2982, 0.6073], ["Hf", 0.4887, 0.1044, 0.1674], ["O", 0.4115, 0.0775, 0.8087], ["O", 0.5993, 0.4917, 0.7798], ["Hf", 0.2937, 0.7639, 0.7563], ["O", 0.1895, 0.869, 0.1757], ["O", 0.1969, 0.6487, 0.8812], ["O", 0.4515, 0.7501, 0.4368], ["N", 0.4192, 0.47, 0.1722], ["Hf", 0.1656, 0.204, 0.4707], ["O", 0.6798, 0.9848, 0.7393], ["O", 0.0919, 0.189, 0.0662], ["Hf", 0.5715, 0.1743, 0.4677], ["O", 0.4416, 0.7235, 0.8713], ["O", 0.6686, 0.7382, 0.7233], ["Hf", 0.5938, 0.6095, 0.4073], ["O", 0.9653, 0.6232, 0.3152], ["O", 0.8055, 0.1834, 0.0068], ["Si", 0.8917, 0.8666, 0.9285], ["O", 0.6238, 0.4791, 0.0205], ["O", 0.4373, 0.5226, 0.4667], ["N", 0.9771, 0.2232, 0.4278], ["Hf", 0.8396, 0.3627, 0.3726], ["Si", 0.0136, 0.5378, 0.5786], ["Hf", 0.2319, 0.4844, 0.8036], ["Si", 0.3017, 0.4646, 0.0762], ["O", 0.1492, 0.0846, 0.3099], ["O", 0.7935, 0.815, 0.2293], ["O", 0.6802, 0.4733, 0.3216], ["O", 0.7181, 0.7344, 0.4597], ["O", 0.4427, 0.8659, 0.6895], ["Hf", 0.8859, 0.7704, 0.3731], ["O", 0.7656, 0.9338, 0.9713], ["O", 0.4836, 0.9197, 0.2135], ["O", 0.3883, 0.3545, 0.7871], ["Hf", 0.755, 0.3809, 0.6848], ["Hf", 0.7034, 0.8716, 0.5891], ["O", 0.5735, 0.9836, 0.5001], ["O", 0.5481, 0.6886, 0.2227], ["Hf", 0.903, 0.1166, 0.5576], ["Hf", 0.0347, 0.2175, 0.2282], ["O", 0.128, 0.5252, 0.4832], ["Hf", 0.3594, 0.2023, 0.6818], ["Si", 0.3692, 0.0131, 0.9367], ["O", 0.6506, 0.4976, 0.5618], ["Hf", 0.5689, 0.8531, 0.8406], ["O", 0.1824, 0.1778, 0.849], ["N", 0.6663, 0.0499, 0.1629], ["Hf", 0.7361, 0.6215, 0.8572], ["Si", 0.2131, 0.2042, 0.9921], ["O", 0.5423, 0.2548, 0.0593], ["N", 0.6463, 0.7312, 0.9814], ["O", 0.3331, 0.0936, 0.5304], ["N", 0.5022, 0.2771, 0.5955], ["Hf", 0.3924, 0.9131, 0.519], ["Hf", 0.0582, 0.8586, 0.5774], ["O", 0.5029, 0.951, 0.9808], ["Si", 0.7816, 0.1459, 0.1485], ["N", 0.3316, 0.1138, 0.0422], ["Hf", 0.1783, 0.7764, 0.0136], ["O", 0.2951, 0.9146, 0.3596], ["Hf", 0.5378, 0.3626, 0.9101], ["Hf", 0.5746, 0.3729, 0.2007], ["O", 0.8702, 0.7417, 0.8592], ["Hf", 0.4825, 0.4599, 0.6365], ["Hf", 0.1113, 0.5139, 0.2889], ["Hf", 0.3747, 0.7783, 0.2538], ["N", 0.8656, 0.9287, 0.5321], ["O", 0.7419, 0.2365, 0.4892], ["N", 0.3289, 0.5796, 0.682], ["O", 0.246, 0.6496, 0.3196], ["Hf", 0.4979, 0.6291, 0.0383], ["O", 0.345, 0.7254, 0.0859], ["N", 0.0797, 0.0551, 0.6136], ["Hf", 0.7693, 0.1107, 0.8516], ["N", 0.5059, 0.2233, 0.3041], ["N", 0.2539, 0.9129, 0.8997], ["O", 0.7559, 0.274, 0.2248], ["O", 0.1772, 0.5368, 0.1172], ["Hf", 0.2862, 0.6315, 0.4979], ["O", 0.007, 0.8402, 0.017], ["O", 0.2386, 0.3539, 0.9938], ["O", 0.8358, 0.4791, 0.7954], ["O", 0.9647, 0.3959, 0.2453], ["O", 0.9734, 0.6862, 0.5583], ["O", 0.8977, 0.4495, 0.5414], ["O", 0.1016, 0.8375, 0.7497], ["Si", 0.16, 0.9358, 0.2987], ["O", 0.3798, 0.507, 0.9508], ["O", 0.9086, 0.0939, 0.2104], ["O", 0.1761, 0.3289, 0.3272], ["O", 0.931, 0.9933, 0.8421], ["O", 0.8548, 0.2054, 0.7106]]}, "run_times": ["r²SCAN and HSE06 on the channel's crystal in our DFT code (8 atoms): 40 s on 16 vCPUs (AMD EPYC).", "melt, quench and vibrations of the glass with PET-MAD, 6 runs (99 atoms): 924 to 2,653 s each on 4 vCPUs (AMD EPYC, Intel Xeon).", "r²SCAN relaxation of the glass in our DFT code, 6 runs (99 atoms): 152 to 981 s each on 16 vCPUs (AMD EPYC, Intel Xeon).", "levels of the glass in our DFT code, once with HSE06 and twice with dielectric-dependent PBE0, 6 runs (99 atoms): 371 to 793 s each on 16 vCPUs (AMD EPYC, Intel Xeon).", "melt and quench of the insulator on the channel with PET-MAD, 10 runs (229 atoms): 506 to 1,579 s each on 16 vCPUs (AMD EPYC, Intel Xeon).", "r²SCAN relaxation of the stack in our DFT code, 10 runs (229 atoms): 292 to 938 s each on 16 vCPUs (AMD EPYC, Intel Xeon)."]}